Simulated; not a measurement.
{"film": "amorphous La₂Si₂O₇", "guest": "Pb", "method": "Plane-wave PAW DFT in our DFT code, at Γ, in fixed periodic cells with one added atom of the guest. Many starts were proposed by a learned potential, and r²SCAN found every structure here, with a cutoff of 330 eV, coarse grids and a held total spin. Energies are single points at those structures, with a free spin and the program's search for lower electronic states, in r²SCAN, r²SCAN+rVV10 and PBEsol at 570 eV, and in HSE06 and DD-PBE0 at 510 eV. (The cutoffs are smooth, and the program's warnings quote their upper ends, 10% higher.) Another method may prefer another site, spin or path than r²SCAN's. DD-PBE0 is PBE0 with 1/ε∞ of exact exchange, here 0.31. A full shell with a wide gap was tested for a magnetic state only in r²SCAN. There is no spin–orbit coupling, and no thermal or zero-point term. A cell's highest filled and lowest empty Kohn–Sham levels are given where they lie at the guest, shifted for its images, which can put them outside the gap.", "cells": "The film is modelled by 6 periodic cells, with no surface, which were chosen from 8 for a low energy, a wide gap and few dangling bonds. First the learned potential PET-MAD-S 1.6 quenched them from the melt at a median rate of about 70 K/ps, with springs to keep hot anions from pairing. r²SCAN, in an earlier build of our DFT code, then aged each by keeping whichever of over 100 local disturbances lowered it, and r²SCAN+rVV10 relaxed it to zero stress. This record uses 2 of them.", "check_against_measurements": "We found no measured energy of solution or charge level to check these against. Ten ions' bonds in silica, two silicate glasses and As₂Se₃ were a mean of 3.7% from those in X-ray absorption, and mostly too long, which missed our mark of 3%. The measured ions have compensating charges nearby, which these lack, and six are in a glass of another composition.", "known_errors": "Cells scatter by a median 0.14 eV, and in 10 trials another seed's first search moved the stablest energy by a mean of 0.15 eV (each about 6% of a typical one), and at worst by 0.65 eV. In cells four times as large, 9 energies at charge +1 moved by a mean of 0.02 eV (about 1%), 16 at +2 by 0.10 eV (2%), and 10 at higher charges by 0.25 eV (5%), and at worst by 0.53 eV. About a tenth of charged sites have a potential that is centred away from the guest, and can be further off. VASP's r²SCAN, at the same structures, differed from 21 energies of solution by a mean of 0.04 eV (1.5%). A search twice as hard found a site over 0.1 eV lower for 16 of 81 charges, and ended that much higher for 3. Real films have rarer and deeper sites, and other defects, than a few small cells do, and their density may differ.", "film_alone": {"atoms_in_a_cell": {"La": 20, "O": 70, "Si": 20}, "density_g_per_cm3": 4.71, "r²SCAN_permittivity_at_Γ_as_a_median_of_three_cells": {"static": 13.55, "optical": 3.24}, "gap_at_Γ_eV": {"r²SCAN": 4.78, "r²SCAN+rVV10": 4.72, "PBEsol": 4.19, "HSE06": 6.01, "DD-PBE0": 7.32}}, "definitions": "An energy of solution is that of moving one atom from its own crystal (fcc Pb, relaxed in each semilocal method on a dense mesh), or from the vacuum, to the lowest site found in a cell. Any electrons go to or from the middle of that method's gap. A real contact sets another Fermi level, and each eV higher adds the charge × 1 eV, so a negative energy needn't mean that the metal dissolves. A charge is the whole cell's, and needn't be the guest's oxidation state. Its images are corrected by Kumagai and Oba's scheme. Charges from 0 to +4 were tried. A learned potential relaxed over 100 starts in a cell, in its voids and its bonds, and at each charge r²SCAN relaxed the lowest few and some others. In cell 1 r²SCAN also started from low sites found there for Ca, In and Ru. In cell 2 r²SCAN also started from low sites found there for Fe and Ir. The guest replaces no atom, so a slow reaction with the film could end lower. A charge has values only if r²SCAN leaves no loose electron, hole or spin in the film in at least half of the cells, though the film's own bonds may take up or give a pair of electrons. A level under 0 or over the gap lies in a band. Two of the film's atoms count as bonded up to 0.33 Å over their covalent radii's sum, unless both are Si, Ge, B or P and they share two or more N, O or C neighbours. A bond is listed as broken or made only if their distance also changes by over 0.5 Å, and a metal's contacts with metals, Si or Ge aren't listed.", "stablest_charge_at_mid-gap": {"r²SCAN": "+2", "r²SCAN+rVV10": "+2", "PBEsol": "+2", "HSE06": "+2", "DD-PBE0": "+2"}, "its_mean_energy_of_solution_eV": {"from_its_crystal": {"r²SCAN": 0.39, "r²SCAN+rVV10": 0.07, "PBEsol": 0.47}, "from_the_free_atom": {"r²SCAN": -2.43, "r²SCAN+rVV10": -3.03, "PBEsol": -2.88, "HSE06": -2.19, "DD-PBE0": -2.37}}, "references'_moments_μB": {"the_free_atom": 2.0}, "mean_charge_levels_over_the_valence_edge_eV": {"r²SCAN": {"+4/+2": 0.72, "+2/+1": 3.33, "+1/0": 3.36}, "r²SCAN+rVV10": {"+4/+2": 0.72, "+2/+1": 3.32, "+1/0": 3.35}, "PBEsol": {"+4/+2": 0.54, "+2/0": 2.97}, "HSE06": {"+4/+2": 1.48, "+2/+1": 4.03, "+1/0": 4.03}, "DD-PBE0": {"+4/+2": 2.22, "+2/+1": 4.76, "+1/0": 4.77}}, "methods_agree_on": {"the_stablest_charge": true, "the_sign_from_its_crystal": true, "the_sign_from_the_free_atom": true}, "by_charge": {"0": {"mean_from_its_crystal_eV": {"r²SCAN+rVV10": 2.02, "PBEsol": 2.21}, "mean_from_the_free_atom_eV": {"r²SCAN+rVV10": -1.08, "PBEsol": -1.14, "HSE06": -0.13, "DD-PBE0": -0.16}, "r²SCAN_lowest_sites": {"cell 1": {"film's_bonds_changed": {"made": {"La–O": 1}}, "neighbours_Å": "O 2.43, O 2.44, O 2.50, La 3.51", "guest's_Bader_charge_e": 0.34, "cell's_moment_μB": 0, "highest_filled_level": {"over_the_film's_valence_edge_eV": 3.23, "share_on_the_guest": 0.47}, "atoms_within_3.6_Å_of_the_guest_xyz": "O -0.36 2.41 0.07; O 1.64 -1.71 0.57; O 2.01 1.25 0.83; O -2.67 0.66 -0.17; O -0.59 -2.82 -0.44; Si 0.57 -2.96 0.68; La -0.38 1.88 2.62; Si -3.26 0.13 1.24; La -0.45 -1.82 -2.97; Si -3.12 0.29 -1.68; O -2.64 -1.21 -2.06"}, "cell 2": {"from_its_crystal_eV": 2.42, "film's_bonds_changed": {"broken": {"La–O": 2}}, "neighbours_Å": "O 2.40, O 2.50, O 2.55, O 2.70, La 3.18", "guest's_Bader_charge_e": 0.35, "cell's_moment_μB": 0, "highest_filled_level": {"over_the_film's_valence_edge_eV": 3.08, "share_on_the_guest": 0.46}}}}, "+1": {"mean_from_its_crystal_eV": {"r²SCAN": 1.32, "r²SCAN+rVV10": 1.03, "PBEsol": 1.35}, "mean_from_the_free_atom_eV": {"r²SCAN": -1.49, "r²SCAN+rVV10": -2.07, "PBEsol": -1.99, "HSE06": -1.16, "DD-PBE0": -1.27}, "r²SCAN_lowest_sites": {"cell 1": {"from_its_crystal_eV": 1.17, "charge_correction_in_that_eV": 0.09, "film's_bonds_changed": {"broken": {"La–O": 33}, "made": {"La–O": 31}}, "neighbours_Å": "O 2.40, O 2.48, O 2.53, La 3.38", "guest's_Bader_charge_e": 0.88, "cell's_moment_μB": 1.0, "guest's_Hirshfeld_moment_μB": 0.49, "highest_filled_level": {"over_the_film's_valence_edge_eV": 2.76, "share_on_the_guest": 0.47}, "lowest_empty_level": {"over_the_film's_valence_edge_eV": 4.04, "share_on_the_guest": 0.41}, "atoms_within_3.6_Å_of_the_guest_xyz": "O -1.34 -0.16 1.99; O 1.42 -1.83 0.88; O -0.95 2.30 0.45; O 1.24 -0.18 -2.66; O 1.61 1.19 2.26; O -1.07 -2.91 0.65; Si 0.47 -3.16 1.00; O -0.16 2.04 -2.67; La -0.76 -1.55 -2.91; Si -2.91 -0.36 1.70; La 1.60 2.99 -0.31; O -2.59 1.35 -1.84; O -3.46 0.30 0.33"}, "cell 2": {"from_its_crystal_eV": 1.48, "charge_correction_in_that_eV": 0.1, "film's_bonds_changed": {"broken": {"La–O": 1}}, "neighbours_Å": "O 2.37, O 2.49, O 2.53, O 2.63", "guest's_Bader_charge_e": 0.86, "cell's_moment_μB": 1.0, "guest's_Hirshfeld_moment_μB": 0.51, "highest_filled_level": {"over_the_film's_valence_edge_eV": 2.25, "share_on_the_guest": 0.49}, "lowest_empty_level": {"over_the_film's_valence_edge_eV": 3.52, "share_on_the_guest": 0.42}, "atoms_within_3.6_Å_of_the_guest_xyz": "O -0.71 -0.79 2.12; O -2.35 -0.84 -0.04; O 0.36 0.24 -2.49; O 2.59 -0.40 0.20; O -2.10 1.36 -1.49; O 0.13 1.66 2.78; Si -3.11 0.16 -1.03; La 1.51 -1.95 -2.20; La -2.44 0.77 2.32; Si -0.02 -1.99 2.92; O 1.61 -1.70 2.72"}}}, "+2": {"mean_from_its_crystal_eV": {"r²SCAN": 0.39, "r²SCAN+rVV10": 0.07, "PBEsol": 0.47}, "mean_from_the_free_atom_eV": {"r²SCAN": -2.43, "r²SCAN+rVV10": -3.03, "PBEsol": -2.88, "HSE06": -2.19, "DD-PBE0": -2.37}, "r²SCAN_lowest_sites": {"cell 1": {"from_its_crystal_eV": 0.18, "charge_correction_in_that_eV": 0.43, "film's_bonds_changed": {"broken": {"La–O": 32}, "made": {"La–O": 32}}, "neighbours_Å": "O 2.27, O 2.34, O 2.42, O 2.46, La 3.62", "guest's_Bader_charge_e": 1.38, "cell's_moment_μB": 0, "atoms_within_3.6_Å_of_the_guest_xyz": "O -1.41 -0.16 1.77; O 1.44 1.05 1.52; O -0.85 2.26 0.12; O 1.53 -1.85 0.53; O -0.98 -2.66 0.15; Si 0.51 -3.13 0.56; Si -2.97 -0.32 1.33; O 1.36 -0.13 -3.05; O -3.34 0.35 -0.08; Si 3.08 0.90 1.37; La 1.64 3.03 -0.80; O 3.42 1.07 -0.20"}, "cell 2": {"from_its_crystal_eV": 0.6, "charge_correction_in_that_eV": 0.3, "film's_bonds_changed": {"broken": {"La–O": 7, "Si–O": 1}, "made": {"La–O": 6, "Si–O": 1}}, "neighbours_Å": "O 2.25, O 2.27, O 2.28, La 3.62", "guest's_Bader_charge_e": 1.33, "cell's_moment_μB": 0}}}, "+3": {"mean_from_its_crystal_eV": {"r²SCAN": 2.2, "r²SCAN+rVV10": 1.85, "PBEsol": 2.14}, "mean_from_the_free_atom_eV": {"r²SCAN": -0.61, "r²SCAN+rVV10": -1.25, "PBEsol": -1.2, "HSE06": -0.48, "DD-PBE0": -0.74}, "r²SCAN_lowest_sites": {"cell 1": {"from_its_crystal_eV": 1.74, "charge_correction_in_that_eV": 0.77, "film's_bonds_changed": {"broken": {"La–O": 27}, "made": {"La–O": 27}}, "neighbours_Å": "O 2.26, O 2.27, O 2.37, O 2.39, O 2.39, O 2.47", "guest's_Bader_charge_e": 1.71, "cell's_moment_μB": 1.0, "guest's_Hirshfeld_moment_μB": 0.25, "highest_filled_level": {"over_the_film's_valence_edge_eV": 0.25, "share_on_the_guest": 0.27}, "lowest_empty_level": {"over_the_film's_valence_edge_eV": 1.0, "share_on_the_guest": 0.27}, "atoms_within_3.6_Å_of_the_guest_xyz": "O 1.72 -0.07 1.45; O 0.21 -0.40 -2.22; O -1.38 -0.13 1.92; O -1.81 1.39 -0.70; O 0.25 -2.37 0.20; O -1.96 -1.39 -0.58; O 2.08 1.75 -0.71; Si -1.37 -2.78 0.00; La 1.43 2.47 1.75; Si 1.61 -0.23 -3.00; Si -2.08 2.80 0.08; La -1.99 0.07 -2.91; O -0.72 3.42 0.67; Si -0.89 0.04 3.46; La -3.48 0.07 0.86"}, "cell 2": {"from_its_crystal_eV": 2.66, "charge_correction_in_that_eV": 0.7, "film's_bonds_changed": {"broken": {"La–O": 7, "Si–O": 1}, "made": {"La–O": 6, "Si–O": 1}}, "guest's_Bader_charge_e": 1.63, "cell's_moment_μB": 1.0, "guest's_Hirshfeld_moment_μB": 0.26, "highest_filled_level": {"over_the_film's_valence_edge_eV": -0.11, "share_on_the_guest": 0.27}, "lowest_empty_level": {"over_the_film's_valence_edge_eV": 0.87, "share_on_the_guest": 0.27}, "atoms_within_3.6_Å_of_the_guest_xyz": "O -0.69 -1.75 0.92; O -0.68 0.53 -1.98; O 0.42 1.04 1.88; O -2.17 0.59 0.68; O -0.79 2.82 -0.56; O 2.58 1.59 0.56; Si 0.32 -2.43 2.02; Si 1.90 1.68 2.02; La 1.49 2.49 -1.50; O 1.82 -2.30 1.47; O 2.58 0.11 -2.08; O 0.07 -2.83 -1.73; Si -3.28 -0.53 1.26; La -2.83 1.62 -1.45"}}}, "+4": {"mean_from_its_crystal_eV": {"r²SCAN": 3.73, "r²SCAN+rVV10": 3.35, "PBEsol": 3.59}, "mean_from_the_free_atom_eV": {"r²SCAN": 0.92, "r²SCAN+rVV10": 0.25, "PBEsol": 0.24, "HSE06": 0.86, "DD-PBE0": 0.5}, "r²SCAN_lowest_sites": {"cell 1": {"from_its_crystal_eV": 3.5, "charge_correction_in_that_eV": 1.56, "film's_bonds_changed": {"broken": {"La–O": 27}, "made": {"La–O": 27}}, "neighbours_Å": "O 2.07, O 2.13, O 2.20, O 2.23, O 2.32, O 2.33", "guest's_Bader_charge_e": 2.17, "cell's_moment_μB": 0, "lowest_empty_level": {"over_the_film's_valence_edge_eV": 1.28, "share_on_the_guest": 0.31}}, "cell 2": {"from_its_crystal_eV": 3.96, "charge_correction_in_that_eV": 1.23, "film's_bonds_changed": {"broken": {"La–O": 9, "Si–O": 1}, "made": {"La–O": 10, "Si–O": 1}}, "neighbours_Å": "O 2.01, O 2.07, O 2.12, O 2.18, O 2.27", "guest's_Bader_charge_e": 2.12, "cell's_moment_μB": 0, "lowest_empty_level": {"over_the_film's_valence_edge_eV": 1.8, "share_on_the_guest": 0.3}, "atoms_within_3.6_Å_of_the_guest_xyz": "O 0.62 -0.05 -1.91; O 0.56 0.56 1.92; O -0.09 -2.02 0.62; O -2.06 0.07 0.70; O -0.77 2.07 -0.52; O 2.66 0.75 0.52; Si 2.11 1.06 2.01; Si 0.76 -2.75 1.85; La 2.47 1.76 -1.63; La -2.99 1.16 -1.36; Si -3.07 -1.15 1.28; La -1.50 0.95 3.11"}}}}, "doubts": ["Some of these results are doubtful; see the notes after them."], "notes_on_the_results": {"doubts": ["At charge +1 in cell 1, the film ends 0.11 eV lower in r²SCAN once the guest is taken out again, and that gain isn't counted.", "At charge +2 in cell 1, the film ends 0.11 eV lower in r²SCAN once the guest is taken out again, and that gain isn't counted.", "At charge +4 in cell 1, the charge may only just stay at the guest, as it didn't in the search's first look, which can have been at another site."]}, "run_times": ["the guest's starting places, by geometry alone, 2 runs: 12 to 14 s each on 4 vCPUs (AMD EPYC 9755).", "relaxations with a learned potential, and not DFT, 20 runs (111 atoms): 6 to 34 s each on one shared H100.", "relaxations at each charge, in r²SCAN at the searches' cutoff, in our DFT code, 2 runs (111 atoms): 123 to 166 s each on one H100.", "relaxations at each charge, in r²SCAN at the searches' cutoff, in our DFT code, 11 runs (111 atoms): 232 to 1,701 s each on 4 vCPUs (AMD EPYC 9755).", "relaxations of the film with the guest taken out, in r²SCAN at the searches' cutoff, in our DFT code, 7 runs (110 atoms): 324 to 1,210 s each on 4 vCPUs (AMD EPYC 9755).", "single points in r²SCAN, with the search for lower states, in our DFT code, 7 runs (110 atoms): 90 to 294 s each on 8 vCPUs (AMD EPYC 9755, AMD EPYC 9845).", "single points in r²SCAN, then r²SCAN+rVV10, then PBEsol, with the search for lower states, in our DFT code, 12 runs (110 to 111 atoms): 94 to 492 s each on 8 vCPUs (AMD EPYC, AMD EPYC 9755, Intel Xeon).", "single points in HSE06, then DD-PBE0, with the search for lower states, in our DFT code, 2 runs (110 atoms): 14 to 22 s each on one H200.", "single points in HSE06, then DD-PBE0, with the search for lower states, in our DFT code, 10 runs (111 atoms): 16 to 37 s each on one H100.", "the free atom in r²SCAN, in our DFT code (1 atoms): 520 s on 8 vCPUs (AMD EPYC).", "the free atom in r²SCAN+rVV10, in our DFT code (1 atoms): 533 s on 8 vCPUs (AMD EPYC).", "the free atom in PBEsol, in our DFT code (1 atoms): 472 s on 8 vCPUs (AMD EPYC).", "the free atom in HSE06, in our DFT code (1 atoms): 110 s on 8 vCPUs (AMD EPYC).", "the free atom in DD-PBE0, in our DFT code (1 atoms): 162 s on 8 vCPUs (AMD EPYC 9755).", "the guest's own crystal, relaxed in r²SCAN, in our DFT code (1 atoms): 16 s on 8 vCPUs (AMD EPYC).", "the guest's own crystal, relaxed in r²SCAN+rVV10, in our DFT code (1 atoms): 16 s on 8 vCPUs (AMD EPYC).", "the guest's own crystal, relaxed in PBEsol, in our DFT code (1 atoms): 12 s on 8 vCPUs (AMD EPYC)."]}